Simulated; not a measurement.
{"formula": "ZrRhSn", "space_group": "P-62m", "property": "surface energy and work function", "of": {"face": "(0 0 0 1)", "terminations": ["Rh2Sn3, with Zr3Rh at 1.84 Å beneath it as cut", "Zr3Rh, with Rh2Sn3 at 1.84 Å beneath it as cut"]}, "method": {"name": "r²SCAN on a slab", "program": "dft", "known_error": "In our r²SCAN tests, work functions were 0.2 eV too low on average and up to 0.7 (37 faces of 16 crystals), and five elements' mean surface energies within 21% of measurement; compounds' are untested."}, "notes": ["The surface stress is rough: in our test on one face of a metal, it went from 0.8 to 1.9 N/m with the mesh and the thickness.", "The cut breaks 19.3 Zr–Sn (3.07 to 3.16 Å), 12.9 Zr–Rh (2.90 Å), 6.4 Rh–Sn (2.68 Å) and 6.4 Zr–Zr (3.67 Å) bonds per nm², for the two new faces together.", "The slab's two sides differ, so its energy and stress are their means, and any pair of numbers is in the order of the terminations.", "The slab is bare and stoichiometric. A learned potential (PET-OMat) chose its cut and starting positions, from which r²SCAN relaxed it, with its middle held. A reconstruction may have been missed, and no other thickness was tried.", "The values leave out spin–orbit coupling.", "The remaining notes are on the crystal's structure and ground state.", "A real form can lie above another if it is made at high pressure or temperature. DFT can also misrank two forms, as r²SCAN puts rutile above anatase, and hcp Co above bcc."], "values": {"mean_surface_energy_J_per_m2": 1.83, "work_function_eV": [4.58, 3.38], "mean_tensile_surface_stress_averaged_over_directions_N_per_m": 0.6, "outer_atoms_move_out_from_slab_middle_A": [{"Rh": -0.44, "Sn": 0.05}, {"Zr": -0.11, "Rh": -0.06}]}, "structure": {"cell": {"a": 7.336, "c": 3.672}, "sites": [["Zr", "3f", 0.3976, 0, 0], ["Rh", "1a", 0, 0, 0], ["Rh", "2d", "1/3", "2/3", 0.5], ["Sn", "3g", 0.733, 0, 0.5]], "relaxed_in": "r²SCAN", "starting_structure": "a calculated one from the Materials Project", "slab": {"atoms": 27, "thickness_A": 11.0, "surface_cell": {"a": 7.34, "b": 7.34, "gamma": 120.0}}}, "ground_state": {"method": "r²SCAN", "program": "dft", "energy_above_hull_meV_per_atom": 13, "magnetic_order": "none"}, "notes_on_the_results": {"notes": ["The remaining notes are on the crystal's structure and ground state.", "The crystal lies 13 meV per atom above another structure of this formula, one from the Materials Project in space group P-62c."]}, "run_times": {"this_property": ["The learned potential PET-OMat, first guess at the structure, which DFT may not use (9 atoms): 9 s on 4 vCPUs (Intel Xeon).", "The learned potential PET-OMat, screening and relaxations of candidate slabs, 3 runs (at most 112 atoms): from 36 s (1 face) to 2.9 min (10 faces) on 16 vCPUs, summing to 4.5 min.", "r²SCAN relaxation in a fixed cell, 4 runs (cell with vacuum): from 27 s (27 atoms, 25 k-points, 5 steps) to 8.2 min (90 atoms, 15 k-points, 7 steps) on 16 vCPUs (Intel Xeon), summing to 11 min.", "r²SCAN single point, 5 runs: from 26 s (18 atoms, 120 k-points, cell with vacuum) to 6.5 min (90 atoms, 28 k-points, cell with vacuum) on 16 vCPUs (Intel Xeon), summing to 13 min.", "r²SCAN single point, 3 runs (9 atoms): from 41 s (1,152 k-points) to 2.4 min (1,320 k-points) on 4 vCPUs (Intel Xeon), summing to 5.4 min.", "Together these used 8.2 vCPU-hours.", "These runs were for 4 cuts of its faces together."]}}